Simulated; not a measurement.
{"formula": "MgCdSi2P4", "space_group": "I-4", "property": "elastic stiffness", "method": {"name": "r²SCAN, from the stresses under strains of about 1% with the atoms relaxed, at 0 K", "program": "dft", "known_error": "In our tests of r²SCAN on semiconductors and insulators without moments, the bulk modulus was typically 6% from the measured one (167 crystals), and the shear modulus 4%, mostly too high (57)."}, "notes": ["The constants are the independent ones, in Voigt's notation, with x along a and y in the plane of a and b.", "The first three moduli are a polycrystal's, as Hill's means of Reuss's and Voigt's bounds, and they give the sound speeds and the Debye temperature. The hydrostatic bulk modulus is a single crystal's, in the limit of zero pressure. The minimum conductivity is Cahill's estimate of what vibrations alone would carry in the same solid fully disordered, at high temperature, and isn't the crystal's.", "An elastically stable crystal can still have unstable vibrations.", "The remaining notes are on the crystal's structure and ground state.", "The gap in r²SCAN is typically 20 to 30% too narrow, by our tests."], "structure": {"cell": {"a": 5.703, "c": 10.351}, "sites": [["Mg", "2a", 0, 0, 0], ["Cd", "2c", 0, 0.5, 0.25], ["Si", "2b", 0, 0, 0.5], ["Si", "2d", 0, 0.5, 0.75], ["P", "8g", 0.2057, 0.253, 0.6232]], "relaxed_in": "r²SCAN", "starting_structure": "a calculated one from the Open Quantum Materials Database"}, "values": {"bulk_modulus_GPa": 81.1, "shear_modulus_GPa": 40.2, "young_modulus_GPa": 104, "poisson_ratio": 0.29, "elastically_stable": true, "elastic_constants_GPa": {"C11": 127, "C12": 57.0, "C13": 66.2, "C33": 100, "C44": 56.4, "C66": 49.3, "C16": -0.8}, "density_g_per_cm3": 3.12, "hydrostatic_bulk_modulus_GPa": 80.8, "bulk_modulus_bounds_GPa": [80.8, 81.4], "shear_modulus_bounds_GPa": [37.1, 43.4], "universal_anisotropy_index": 0.86, "bulk_over_shear_modulus": 2.02, "young_moduli_along_x_y_z_GPa": [80.9, 80.9, 52.5], "linear_compressibilities_along_x_y_z_per_TPa": [3.52, 3.52, 5.33], "longitudinal_sound_speed_km_per_s": 6.57, "transverse_sound_speed_km_per_s": 3.59, "mean_sound_speed_km_per_s": 4.0, "debye_temperature_K": 431, "minimum_lattice_thermal_conductivity_W_per_m_K": 1.0}, "ground_state": {"method": "r²SCAN", "program": "dft", "energy_above_hull_meV_per_atom": 0, "magnetic_order": "none"}, "run_times": {"this_property": ["r²SCAN relaxation in a fixed cell for the elastic constants, 4 runs (8 atoms, 5×5×5 k-mesh): from 10 s (4 steps) to 27 s (5 steps) on 16 vCPUs (AMD EPYC), summing to 66 s.", "r²SCAN relaxation in a fixed cell for the elastic constants (8 atoms, 5×5×5 k-mesh, 2 steps): 10 s on 4 vCPUs (AMD EPYC).", "Together these used 18 vCPU-minutes."]}}